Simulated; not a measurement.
{"formula": "SrMgRh2Ga2", "space_group": "P-3m1", "property": "orbital make-up of the electronic states", "method": {"name": "r²SCAN, with Löwdin's projections of the states", "program": "our DFT code", "known_error": "In our tests on 61 crystals, our DFT code and VASP agreed within 0.05 eV on a centre and 1 point on a share nine times in ten, but another choice of orbitals often changes a share by 10 to 60% of itself, and typically moves a centre by 0.1 eV, or by 0.3 for an early metal's d and 0.7 for a metal's p."}, "notes": ["Our DFT code projects the states on free atoms' orbitals, made orthogonal by Löwdin's method, and our own script averages over energy, so counts and shares are approximate.", "A shell's centre is the mean energy of the middle 80% of its filled states, over all its element's atoms, and its marks are the means around their 10% and 90% points. Its count includes its share of the bonds, so a formally empty shell has one too.", "Energies are from the Fermi level, and states are counted down to −12 eV, or −17 for Ga 4s and Ga 4p. A shell may have gaps between its marks, so its centre is a mean and needn't be a level. Weight in a distant band can pull a mark far out, and the centre too.", "Densities of states are of both spins, and are converged to about 5%, except beside narrow peaks and in dips. Those at the Fermi level are averaged over about 0.1 eV, so beside a steep edge they take in its tail.", "The rest of the states lies in shells that aren't named, such as most elements' outer s, or in no orbital, as between the atoms. Most metals' empty p shells aren't projected on, so their neighbours' counts and shares take in part of that weight.", "The empty d shell of Sr is projected on for the shares, and not for the counts.", "The d shell of Sr is wide enough to take in part of the neighbours' states, so its weight at the Fermi level can be too high."], "structure": {"cell": {"a": 4.292, "c": 7.406}, "sites": [["Sr", "1a", 0, 0, 0], ["Mg", "1b", 0, 0, 0.5], ["Rh", "2d", "1/3", "2/3", 0.3581], ["Ga", "2d", "1/3", "2/3", 0.7022]], "relaxed_in": "r²SCAN", "starting_structure": "a calculated one from the Alexandria database"}, "values": {"filled_shells": {"Rh 4d": {"electrons_per_atom": 8.6, "centre_eV": -2.24, "lower_mark_eV": -4.0, "upper_mark_eV": -1.0}, "Ga 4s": {"electrons_per_atom": 1.4, "centre_eV": -6.43, "lower_mark_eV": -7.9, "upper_mark_eV": -2.1}, "Ga 4p": {"electrons_per_atom": 2.4, "centre_eV": -2.43, "lower_mark_eV": -4.6, "upper_mark_eV": -0.3}}, "states_at_the_fermi_level_per_eV_per_atom": 0.35, "mean_states_per_eV_per_atom_in_ranges_from_the_fermi_level": {"−1.5 to 0 eV": 0.75, "−0.3 to 0 eV": 0.49, "0 to 0.3 eV": 0.27, "0 to 1.5 eV": 0.38}, "shares_at_the_fermi_level_percent": {"Ga 4p": 42, "Rh 4d": 27, "Sr 4d": 15, "Ga 4s": 5, "the rest": 11}, "states_at_the_fermi_level_per_eV_per_atom_of_its_element": {"Sr 4d": 0.32, "Rh 4d": 0.29, "Ga 4s": 0.048, "Ga 4p": 0.44}}, "ground_state": {"method": "r²SCAN", "program": "our DFT code", "energy_above_hull_meV_per_atom": 1, "magnetic_order": "none"}, "notes_on_the_results": {"notes": ["Within 1.5 eV of the Fermi level the density of states, per eV and atom and averaged over about 0.1 eV, is highest (1.69) at −1.15 eV. It stays above half of that from −1.33 to −1.02 eV. Within 1.5 eV of the Fermi level it is lowest (0.22) at +0.35 eV."]}, "run_times": {"this_property": ["Our DFT code, r²SCAN single point with density of states, 2 runs (6 atoms, 500 k-points, 2,916-point k-mesh for the density of states): 11 to 14 s each on 16 vCPUs (AMD EPYC).", "Of these, the runs added for the analysis of the shells (methods run: r²SCAN) used 2.9 vCPU-minutes.", "Of these, the runs added for the analysis of the Fermi level (methods run: r²SCAN) used 3.7 vCPU-minutes.", "A calculation may also rest on runs that weren't added for it."]}}